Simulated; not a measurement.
{"formula": "Ba3Bi2O8", "space_group": "R-3m", "property": "Seebeck coefficient against doping and temperature", "of": {"carriers": "holes"}, "method": {"name": "Boltzmann equation at a constant relaxation time, on r²SCAN's bands with spin–orbit coupling", "program": "The DFT code and BoltzTraP2 26.3.1", "known_error": "In our only tests with gaps over 1 eV in r²SCAN, on three oxides and TiCoSb, whose gaps reach 2.2 eV, it fell short of all 14 measured coefficients, typically by a third."}, "notes": ["BoltzTraP2 interpolated the bands from 58 k-points that symmetry leaves distinct, and misses further points near the edges by about 3 meV.", "Each mass is that of one parabolic band with as many holes and the same conductivity or Seebeck coefficient.", "The values without an axis are for grains of all orientations side by side.", "While one sign of carrier conducts, the coefficient depends on how the relaxation time changes with energy, and not on its length. The second set of values has scattering in proportion to the density of states, which in doped crystals missed measurements by more, nearly always falling short, and sometimes had the wrong sign.", "Doping only moves the Fermi level in the static crystal's bands, which is crude at 10²¹ per cm³. Phonon drag and polarons are left out, and whether the crystal can be so doped or so heated isn't calculated.", "The remaining notes are on the crystal's structure and ground state.", "The gap in r²SCAN is typically 20 to 30% too narrow, by our tests."], "structure": {"cell": {"a": 6.215, "c": 21.662}, "sites": [["Ba", "3a", 0, 0, 0], ["Ba", "6c", 0, 0, 0.199], ["Bi", "6c", 0, 0, 0.406], ["O", "6c", 0, 0, 0.3144], ["O", "18h", 0.1579, 0.8421, 0.1024]], "relaxed_in": "r²SCAN", "starting_structure": "a calculated one from the Open Quantum Materials Database"}, "values": {"net_doping_per_cm3": [1e+18, 1e+19, 1e+20, 1e+21], "seebeck_coefficient_microvolt_per_K": {"300 K": [582, 386, 202, 96], "600 K": [726, 528, 334, 170], "900 K": [805, 607, 410, 224]}, "seebeck_coefficient_with_scattering_by_density_of_states_microvolt_per_K": {"300 K": [505, 309, 125, -5], "600 K": [622, 424, 229, 58], "900 K": [701, 503, 306, 119]}, "seebeck_coefficient_by_axis_microvolt_per_K": {"a": {"300 K": [628, 432, 249, 133], "600 K": [779, 581, 386, 209], "900 K": [842, 644, 446, 255]}, "c": {"300 K": [566, 369, 183, 64], "600 K": [688, 490, 296, 129], "900 K": [766, 568, 371, 186]}}, "conductivity_over_relaxation_time_1e18_per_ohm_m_s": {"300 K": [0.017, 0.17, 1.5, 9.4], "600 K": [0.0094, 0.094, 0.9, 7.0], "900 K": [0.0057, 0.057, 0.56, 4.9]}, "conductivity_over_relaxation_time_by_axis_1e18_per_ohm_m_s": {"a": {"300 K": [0.0069, 0.068, 0.68, 6.5], "600 K": [0.0058, 0.058, 0.58, 5.4], "900 K": [0.0044, 0.044, 0.44, 4.1]}, "c": {"300 K": [0.037, 0.37, 3.2, 15], "600 K": [0.016, 0.16, 1.5, 10], "900 K": [0.0083, 0.083, 0.81, 6.5]}}, "fermi_level_below_the_valence_band_top_eV": {"300 K": [-0.11, -0.05, 0.01, 0.12], "600 K": [-0.31, -0.19, -0.07, 0.07], "900 K": [-0.54, -0.37, -0.19, 0.0]}, "conductivity_mass_in_electron_masses": {"300 K": [1.7, 1.7, 1.8, 3.0], "600 K": [3.0, 3.0, 3.1, 4.0], "900 K": [4.9, 4.9, 5.0, 5.7]}, "seebeck_mass_in_electron_masses": {"300 K": [2.0, 2.0, 2.1, 3.4], "600 K": [3.0, 3.0, 3.1, 3.7], "900 K": [3.7, 3.7, 3.8, 3.9]}, "highest_power_factor_over_relaxation_time_1e10_W_per_m_K2_s": {"300 K": 8.6, "600 K": 20, "900 K": 25}, "doping_at_that_power_factor_per_cm3": {"300 K": 1e+21, "600 K": 1e+21, "900 K": 1e+21}, "seebeck_coefficient_at_that_power_factor_microvolt_per_K": {"300 K": 96, "600 K": 170, "900 K": 224}, "with_a_coefficient_of_at_least_100_microvolt_per_K": {"highest_power_factor_over_relaxation_time_1e10_W_per_m_K2_s": {"300 K": 8.2}, "doping_at_that_power_factor_per_cm3": {"300 K": 8e+20}, "seebeck_coefficient_at_that_power_factor_microvolt_per_K": {"300 K": 100}}, "gap_of_these_bands_eV": 1.92}, "ground_state": {"method": "r²SCAN", "program": "dft", "energy_above_hull_meV_per_atom": 99, "magnetic_order": "none"}, "notes_on_the_results": {"notes": ["The bands have a gap of 1.92 eV, against a gap of 1.90 eV without spin–orbit coupling.", "Within 0.3 eV of their top, the valence bands have maxima at Γ (one valley), at Γ (one valley, 0.10 eV lower), at Γ (one valley, 0.14 eV lower), at Γ (one valley, 0.25 eV lower) and further off at other points. Valleys with a barrier of under 15 meV between them count as one.", "The highest power factor is sought among the dopings of 10¹⁷ to 10²¹ per cm³ that give the coefficient the carriers' own sign, and leave the Fermi level within 0.5 eV of the gap. At 300, 600 and 900 K it is still rising at one of those limits. At 300 K its coefficient is under 100 μV/K in size, so the carriers' own conduction of heat would leave a poor thermoelectric."]}, "run_times": {"this_property": ["r²SCAN+SOC single point with band energies, 3 runs (13 atoms, 50 k-points): from 9 s (bands at 12 k-points) to 14 s (bands at 38 k-points) on 16 vCPUs (AMD EPYC), summing to 34 s.", "BoltzTraP2, band interpolation and Boltzmann transport (13 atoms, 18 bands, 58 irreducible k-points): 6 s on 4 vCPUs (Intel Xeon).", "BoltzTraP2, band interpolation and search for valleys (13 atoms, 18 bands, 58 irreducible k-points): 2 s on 4 vCPUs (Intel Xeon).", "Together these used 9.6 vCPU-minutes."]}}